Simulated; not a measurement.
{"material": "amorphous SiO₂/largely crystalline HfO₂ with an oxide layer of 75% Ta and 25% Pm", "family": "dipole layers between amorphous silica and largely crystalline hafnia", "design": {"dopant": "Pm", "codopant": "Ta", "share": 75}, "added_cations_1e14_per_cm2": {"Pm": 1.81, "Ta": 5.44}, "method": "Learned potentials made this structure. NEP89 quenched the two films, and PET-MAD relaxed them, and then, with every mass set to 25 u, melted the middle of the stack at 5000 K, held it at 3200 K for 4.5 ps, cooled it to 1400 K in 9 ps and then to 100 K, and relaxed it. r²SCAN in our DFT code at 500 eV (PAW, Γ point, dipole correction) then relaxed it for up to 12 steps, towards 0.12 eV/Å. Atoms tagged 0 stayed where the potentials put them, and those tagged 2 moved as one body. The undoped stacks' and crystalline oxides' values were calculated beforehand in our DFT code, with the same PAW files. A threshold shift is the vacuum step of a blank, which is the same stack with a layer of HfO₂, less this stack's. The learned potential is poor for open 4f shells, so it melted La in place of Pm, and only the DFT relaxation tells the two apart. There Pm is trivalent, with its 4f electrons held in the core, so their levels are left out of the gap.", "check_against_measurements": "This method missed its check: for six elements, differences between mean shifts were 0.32 V off, where 0.25 was allowed and predicting no change gives 0.44. That supports a large change's direction, and not its size. The other quantities are unchecked. No measured shift was compared for Pm.", "limits": "There is no silicon channel, gate metal or fixed charge, and the layer was put at the interface by hand. The potentials have no explicit long-range electrostatics. PET-MAD's energies favour large dipoles more than r²SCAN's do, so it probably exaggerates differences between layers. The slab's free faces can set its gap. The melt's height is fixed by an assumed volume for each oxide, which the added thickness mostly repeats.", "note": "This is one small glass. Its step scatters from glass to glass by 0.6 to 1.2 V, depending on the layer, so only the mean of many is a prediction. A state's shares are as our DFT code divides it among the atoms, and another division would give other shares.", "caution": "Some of these results are doubtful; see the notes after them.", "zero_of_the_shifts": "The blank only adds HfO₂ to HfO₂, which should shift nothing, yet its vacuum step lies 0.26 ± 0.05 V from that of the stack with no layer, for an unknown cause. So the zero of these shifts is unsure by about that much, and those from the blank were mostly more negative than the measured ones. This layer's mean shift is negative from the blank and positive from the stack with no layer, so the calculation doesn't show which way it moves a threshold.", "threshold_shift_of_all_cells_V": {"mean": -0.23, "standard_error": 0.068, "cells": 128, "mean_from_the_stack_with_no_layer": 0.035}, "r2SCAN": {"vacuum_step_hafnia_less_silica_eV": -1.157, "slab_gap_eV": 3.862, "highest_filled_state_shares": {"Si": 0.0, "O": 0.94, "Hf": 0.04, "Ta": 0.0, "Pm": 0.02}, "lowest_empty_state_shares": {"Si": 0.02, "O": 0.33, "Hf": 0.03, "Ta": 0.62, "Pm": 0.0}, "threshold_shift_V": -0.262, "largest_force_left_eV_per_angstrom": 0.103, "dopants": {"Pm": {"effective_coordination_number": 5.68, "oxygen_bond_angstrom": 2.399, "share_of_its_oxygens_on_Si": 0.0, "share_of_its_oxygens_on_Hf": 0.67}, "Ta": {"effective_coordination_number": 4.91, "oxygen_bond_angstrom": 1.931, "share_of_its_oxygens_on_Si": 0.24, "share_of_its_oxygens_on_Hf": 0.4}}, "Si_O_Si_bridges": 45, "oxygens_on_one_Si": 6, "O_O_bonds": 0}, "structure_from_the_learned_potentials": {"cell_angstrom": [10.5, 10.5, 30.0], "elements": "Si O O Si Si Si Si O O Si Si O Si O O O O O O Si O O Si O O O O Si O Si O Si O O O O O O Si O O O Si O Si O Si Si O Si O Si Si O O Si O O O O O O O Si O Si O O O O O O O O O Hf Hf Hf O O O Hf O Hf O Hf O Hf Hf Hf O O O Hf O O Hf Hf O O Hf Hf O O O Hf O O Hf O O Hf O O O O O Hf Hf O O Hf O O Hf O O Hf Hf O O O O O O O O O O O Hf O O O O O O Ta Pm Ta O O Ta O Pm O Ta O O O O O O O Ta O O Ta O O", "tags": "00011000001101010111011001100101111101110100111110001101111001001010101012121222221222212211211211212121112211121121212211221222211121121121112211111111111111111111111111", "positions_angstrom": [[0.76, 0.581, 6.097], [4.452, 4.374, 8.263], [8.65, 3.185, 6.986], [4.24, 2.462, 13.713], [9.747, 4.891, 10.765], [4.683, 7.5, 6.796], [5.706, 1.906, 6.189], [0.191, 9.733, 6.803], [2.17, 0.05, 5.444], [8.631, 1.666, 6.397], [6.046, 6.906, 10.695], [4.471, 7.108, 10.454], [9.533, 9.768, 7.946], [9.704, 6.649, 13.917], [4.379, 6.017, 6.183], [10.185, 3.508, 11.478], [1.183, 1.844, 7.022], [1.825, 0.177, 10.982], [8.569, 5.495, 11.777], [6.707, 1.791, 12.437], [5.341, 3.475, 5.925], [5.682, 10.042, 9.456], [5.116, 4.198, 11.731], [3.704, 10.429, 7.699], [3.813, 7.754, 8.152], [4.303, 9.957, 11.676], [0.317, 6.127, 10.857], [9.352, 4.511, 7.59], [2.787, 3.875, 6.286], [9.751, 2.292, 12.457], [4.206, 8.718, 5.806], [8.389, 5.808, 13.393], [10.25, 10.09, 9.361], [8.453, 4.412, 14.222], [7.083, 6.663, 13.856], [6.792, 0.368, 11.693], [7.197, 1.58, 5.646], [6.457, 8.312, 11.402], [3.219, 4.354, 9.313], [5.985, 5.543, 11.569], [8.646, 0.603, 7.639], [3.818, 4.124, 10.773], [1.56, 3.396, 7.233], [2.054, 3.38, 8.779], [3.197, 7.208, 9.505], [0.006, 2.588, 13.86], [0.973, 7.526, 11.361], [3.299, 0.695, 11.321], [2.038, 8.04, 10.241], [7.62, 7.162, 7.945], [9.89, 1.242, 5.404], [4.726, 0.668, 8.729], [5.807, 9.761, 11.069], [3.292, 1.704, 12.606], [8.622, 8.436, 7.942], [0.266, 10.253, 10.877], [7.038, 6.742, 9.416], [3.911, 1.375, 9.953], [4.505, 3.995, 13.23], [9.582, 4.357, 9.186], [0.354, 4.46, 6.954], [10.463, 8.788, 11.532], [4.675, 0.869, 5.469], [4.265, 4.461, 6.638], [6.098, 2.933, 11.442], [3.661, 10.243, 6.074], [2.507, 5.79, 9.236], [8.454, 5.859, 7.361], [1.668, 7.404, 12.836], [5.608, 1.663, 7.806], [5.689, 1.707, 13.711], [6.298, 7.531, 7.058], [10.162, 1.456, 20.918], [6.589, 1.494, 24.594], [9.027, 2.168, 16.25], [5.151, 1.493, 23.068], [6.088, 1.513, 19.064], [10.406, 4.989, 23.064], [6.263, 10.242, 22.782], [9.034, 4.987, 24.532], [3.737, 6.749, 22.589], [10.401, 1.493, 23.065], [7.312, 10.116, 18.74], [5.149, 8.494, 23.074], [3.735, 10.246, 22.586], [7.736, 10.242, 24.166], [8.996, 3.233, 22.581], [3.435, 6.657, 20.5], [7.739, 6.741, 24.167], [7.74, 3.238, 24.164], [2.364, 8.34, 20.61], [2.67, 8.568, 17.435], [3.778, 8.498, 24.546], [0.797, 4.922, 19.42], [7.554, 8.593, 20.759], [8.989, 6.743, 22.582], [3.336, 10.206, 20.509], [8.759, 10.275, 20.361], [1.337, 8.494, 24.593], [7.584, 5.012, 20.557], [2.486, 6.743, 24.171], [8.681, 3.186, 20.45], [6.272, 3.241, 22.773], [9.853, 0.283, 18.637], [7.836, 7.917, 16.178], [3.579, 3.265, 20.465], [1.023, 3.241, 22.773], [6.595, 4.989, 24.594], [0.932, 1.57, 19.151], [4.655, 10.217, 18.991], [4.394, 6.868, 15.286], [2.488, 3.241, 24.168], [3.638, 2.424, 15.216], [2.314, 4.955, 20.805], [1.016, 6.743, 22.78], [4.867, 8.424, 20.895], [1.014, 10.244, 22.78], [8.629, 6.83, 20.552], [2.484, 10.244, 24.17], [9.03, 8.493, 24.537], [4.606, 6.61, 18.805], [6.03, 8.573, 19.224], [3.779, 1.494, 24.543], [3.744, 3.24, 22.585], [6.194, 4.896, 19.029], [6.264, 6.744, 22.783], [1.343, 4.99, 24.593], [10.4, 8.494, 23.066], [5.155, 4.99, 23.07], [10.104, 4.992, 21.027], [7.305, 3.181, 18.896], [10.127, 8.441, 20.601], [8.986, 10.244, 22.579], [4.906, 4.996, 20.875], [4.88, 1.546, 20.879], [6.59, 8.492, 24.596], [2.354, 1.447, 17.392], [5.328, 8.221, 17.104], [1.337, 1.496, 24.595], [7.604, 1.413, 20.604], [0.98, 8.396, 18.872], [1.731, 10.199, 19.231], [3.783, 4.992, 24.538], [9.029, 1.488, 24.539], [1.819, 6.802, 15.79], [9.715, 6.182, 18.907], [3.498, 4.948, 16.975], [6.12, 7.694, 15.226], [4.222, 10.463, 16.488], [9.739, 3.543, 15.369], [4.807, 3.272, 18.849], [8.186, 2.197, 12.855], [8.583, 6.502, 17.299], [10.125, 3.26, 19.023], [8.881, 10.176, 16.651], [7.309, 6.975, 18.926], [3.543, 6.935, 17.016], [0.25, 9.236, 14.995], [9.912, 8.232, 17.563], [2.119, 3.458, 18.762], [7.047, 5.378, 17.17], [9.649, 5.28, 16.386], [10.016, 0.887, 11.722], [1.11, 3.652, 16.038], [2.711, 3.238, 16.775], [5.805, 9.346, 14.661], [2.369, 1.609, 20.608], [0.746, 7.572, 14.511], [1.947, 6.532, 18.763], [5.831, 1.203, 17.121]]}, "structure_after_r2SCAN": {"cell_angstrom": [10.5, 10.5, 30.0], "elements": "Si O O Si Si Si Si O O Si Si O Si O O O O O O Si O O Si O O O O Si O Si O Si O O O O O O Si O O O Si O Si O Si Si O Si O Si Si O O Si O O O O O O O Si O Si O O O O O O O O O Hf Hf Hf O O O Hf O Hf O Hf O Hf Hf Hf O O O Hf O O Hf Hf O O Hf Hf O O O Hf O O Hf O O Hf O O O O O Hf Hf O O Hf O O Hf O O Hf Hf O O O O O O O O O O O Hf O O O O O O Ta Pm Ta O O Ta O Pm O Ta O O O O O O O Ta O O Ta O O", "tags": "00011000001101010111011001100101111101110100111110001101111001001010101012121222221222212211211211212121112211121121212211221222211121121121112211111111111111111111111111", "positions_angstrom": [[0.76, 0.581, 6.097], [4.452, 4.374, 8.263], [8.65, 3.185, 6.986], [4.494, 2.283, 13.642], [9.885, 4.792, 10.741], [4.683, 7.5, 6.796], [5.706, 1.906, 6.189], [0.191, 9.733, 6.803], [2.17, 0.05, 5.444], [8.631, 1.666, 6.397], [6.08, 6.849, 10.684], [4.506, 7.054, 10.446], [9.533, 9.768, 7.946], [9.905, 6.308, 13.902], [4.379, 6.017, 6.183], [10.53, 3.435, 11.353], [1.183, 1.844, 7.022], [1.91, 0.07, 11.013], [8.69, 5.208, 11.792], [6.867, 1.774, 12.158], [5.341, 3.475, 5.925], [5.681, 9.998, 9.387], [5.161, 4.124, 11.67], [3.704, 10.429, 7.699], [3.813, 7.754, 8.152], [4.433, 9.917, 11.656], [0.359, 6.094, 10.834], [9.352, 4.511, 7.59], [2.787, 3.875, 6.286], [9.92, 2.243, 12.268], [4.206, 8.718, 5.806], [8.573, 5.478, 13.408], [10.316, 10.01, 9.333], [8.613, 4.106, 14.272], [7.284, 6.381, 13.783], [6.976, 0.323, 11.473], [7.197, 1.58, 5.646], [6.52, 8.262, 11.358], [3.223, 4.343, 9.319], [6.038, 5.469, 11.524], [8.646, 0.603, 7.639], [3.808, 4.116, 10.785], [1.56, 3.396, 7.233], [2.054, 3.38, 8.779], [3.231, 7.182, 9.504], [0.129, 2.379, 13.71], [1.037, 7.462, 11.36], [3.378, 0.615, 11.324], [2.086, 8.016, 10.246], [7.62, 7.162, 7.945], [9.89, 1.242, 5.404], [4.726, 0.668, 8.729], [5.907, 9.717, 10.987], [3.418, 1.604, 12.608], [8.622, 8.436, 7.942], [0.354, 10.149, 10.843], [7.062, 6.703, 9.4], [3.921, 1.347, 9.956], [4.673, 3.843, 13.201], [9.582, 4.357, 9.186], [0.354, 4.46, 6.954], [10.522, 8.712, 11.536], [4.675, 0.869, 5.469], [4.265, 4.461, 6.638], [6.085, 2.859, 11.223], [3.661, 10.243, 6.074], [2.518, 5.779, 9.222], [8.454, 5.859, 7.361], [1.774, 7.292, 12.805], [5.608, 1.663, 7.806], [5.96, 1.595, 13.499], [6.298, 7.531, 7.058], [10.518, 0.978, 20.764], [6.957, 1.014, 24.437], [9.26, 1.659, 16.081], [5.519, 1.013, 22.911], [6.455, 1.061, 18.909], [10.775, 4.508, 22.907], [6.632, 9.762, 22.624], [9.402, 4.507, 24.375], [4.106, 6.268, 22.432], [10.769, 1.012, 22.908], [7.676, 9.636, 18.612], [5.517, 8.014, 22.917], [4.104, 9.766, 22.429], [8.105, 9.761, 24.009], [9.364, 2.753, 22.424], [3.776, 6.182, 20.352], [8.107, 6.26, 24.01], [8.108, 2.758, 24.007], [2.703, 7.862, 20.459], [2.988, 8.169, 17.335], [4.146, 8.018, 24.389], [1.12, 4.467, 19.256], [7.888, 8.137, 20.641], [9.357, 6.263, 22.425], [3.672, 9.742, 20.375], [9.114, 9.808, 20.223], [1.705, 8.013, 24.436], [7.926, 4.558, 20.393], [2.855, 6.263, 24.014], [9.026, 2.736, 20.296], [6.64, 2.761, 22.616], [10.2, -0.18, 18.484], [8.088, 7.576, 16.089], [3.931, 2.797, 20.312], [1.391, 2.76, 22.616], [6.963, 4.509, 24.437], [1.279, 1.098, 19.028], [4.99, 9.775, 18.853], [4.706, 6.397, 15.22], [2.856, 2.76, 24.01], [4.005, 2.06, 15.164], [2.652, 4.492, 20.635], [1.384, 6.262, 22.623], [5.206, 7.947, 20.743], [1.382, 9.764, 22.623], [8.954, 6.379, 20.423], [2.852, 9.764, 24.013], [9.398, 8.013, 24.38], [4.926, 6.121, 18.643], [6.365, 8.133, 19.091], [4.148, 1.013, 24.386], [4.113, 2.759, 22.428], [6.535, 4.434, 18.86], [6.632, 6.264, 22.626], [1.711, 4.51, 24.436], [10.769, 8.013, 22.909], [5.524, 4.51, 22.912], [10.453, 4.5, 20.868], [7.655, 2.731, 18.739], [10.467, 7.982, 20.468], [9.354, 9.763, 22.422], [5.255, 4.521, 20.715], [5.236, 1.086, 20.723], [6.958, 8.012, 24.439], [2.765, 0.957, 17.291], [5.608, 7.839, 17.025], [1.705, 1.016, 24.438], [7.962, 0.952, 20.442], [1.304, 7.954, 18.741], [2.052, 9.739, 19.14], [4.151, 4.512, 24.381], [9.398, 1.007, 24.382], [2.091, 6.476, 15.663], [10.037, 5.748, 18.787], [3.676, 4.525, 16.844], [6.34, 7.383, 15.162], [4.539, 10.016, 16.471], [9.935, 3.139, 15.33], [5.137, 2.811, 18.667], [8.318, 2.352, 12.427], [8.894, 6.132, 17.189], [10.455, 2.794, 18.865], [9.132, 9.766, 16.587], [7.638, 6.541, 18.793], [3.799, 6.498, 16.906], [0.355, 8.925, 15.013], [10.203, 7.787, 17.439], [2.442, 2.975, 18.644], [7.363, 4.97, 17.026], [9.996, 4.872, 16.344], [10.072, 0.794, 11.618], [1.337, 3.078, 15.963], [2.982, 2.777, 16.673], [5.857, 9.012, 14.608], [2.722, 1.146, 20.479], [0.906, 7.28, 14.506], [2.263, 6.09, 18.601], [6.266, 0.681, 16.988]]}, "notes_on_the_results": {"known_limit": "Where our DFT code holds a lanthanide's 4f shell in the core, it uses pslibrary's PAW files with an added f projector. That projector was set by agreement with VASP, so a repeat in VASP isn't wholly independent. "}, "run_times": ["melt and quench of 2 cells with the learned potential PET-MAD, 64 runs (170 atoms): 2,063 to 6,745 s each on 4 vCPUs (AMD EPYC, Intel Xeon).", "r²SCAN relaxation in our DFT code, 128 runs (170 atoms): 132 to 729 s each on 16 vCPUs (AMD EPYC, Intel Xeon).", "HSE06 single point in our DFT code, 4 runs (170 atoms): 686 to 1,830 s each on 16 vCPUs (AMD EPYC, Intel Xeon)."]}